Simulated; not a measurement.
{"material": "amorphous Zr₀.₈Ti₀.₂O₁.₄₅N₀.₃₆ on 4H-SiC", "family": "amorphous insulators on GaN and silicon carbide", "design": {"channel": "4H-SiC", "host": "Zr", "guest": "Ti", "share": 0.2, "nitrogen": 0.2}, "what": "band alignment of amorphous Zr₀.₈Ti₀.₂O₁.₄₅N₀.₃₆ on 4H-SiC(0001)", "method": "The line-up is the mean of 10 stacks in r²SCAN, and the insulator's edges are the median of 6 vibrating cells in dielectric-dependent PBE0. All were quenched with the learned potential PET-MAD. The channel's edges are HSE06's, with spin–orbit coupling. The code is our DFT code, but for the channel's lattice and spin–orbit shift and the permittivity, which are VASP's. The interfaces are abrupt, with no interlayer. A stack has a gap if r²SCAN gives it over 0.3 eV at its one k-point. The others are averaged in, and the barriers are unsound if they are the majority. The optical permittivity is from r²SCAN in VASP.", "check_against_measurements": {"summary": "Barriers for holes were compared with 18 photoemission values from three groups, mostly of simple oxides on GaN. A change of insulator within one group's values was 0.63 eV off, against 1.03 eV for predicting no change, but among the metal oxides alone it was hardly better than predicting no change. Barriers for electrons failed the same check (1.6 eV off, no better than no change), and oxynitrides, the interface's own dipole and the other properties are unchecked.", "properties": {"barrier for holes": {"bar": "missed, with an error in a change of 0.63 eV, where 0.5 was allowed and predicting no change gives 1.03", "least_change_taken_as_resolved": "0.65 eV"}}, "failed": {"barrier for electrons": "an error in a change of 1.63 eV, against a bar of 0.50 and 1.60 for predicting no change"}}, "known_limit": "Against 12 measured cases on GaN and SiC, ten of this method's conduction edges were within about 0.8 eV, as often high as low. MgO's was about 3 eV too low, and that of an oxide of Al and Ti 1.5 eV too high. So a change in the barrier for electrons between insulators was no better than predicting none.", "caveats": ["By our own rule, a cell is partly crystallised if its cations' strongest Bragg peak is over half a perfect crystal's. Glassy ones have 0.15 to 0.4 of it, and some lie between.", "The hybrid's gaps of these glasses can miss those of real films by about 2 eV either way. Silica's is 9.9 eV against a measured 8.9 (Afanas'ev and Stesmans, 2000), and MgO's barriers on GaN are 2.3 eV for holes and 0.1 for electrons, against a measured 1.2 and 2.8 (Supardan and colleagues, 2019)."], "percent_of_stacks_with_a_gap": 100.0, "channel_gap_ev": 3.137, "values": {"electron_barrier_ev": -0.274, "hole_barrier_ev": 1.263, "insulator_gap_ev": 4.126, "density_g_cm3": 5.052, "optical_permittivity": 5.293}, "standard_errors_of_sampling": {"electron_barrier_ev": 0.079, "hole_barrier_ev": 0.092, "insulator_gap_ev": 0.053, "density_g_cm3": 0.073, "optical_permittivity": 0.082}, "partly_crystallised_but_counted_with_the_rest": {"stacks": "1 of 10", "cells_of_the_glass": "0 of 6"}, "definitions": "The barrier for holes is the channel's valence edge less the insulator's, and that for electrons is the insulator's conduction edge less the channel's. By our own rule, the glass's valence edge passes over one filled level for every 20 anions, which in oxides usually puts it 0.2 to 0.7 eV under the highest, and with nitrogen can put it further. Its conduction edge passes over up to as many empty levels that are spread over fewer than ten atoms.", "run_times": ["r²SCAN and HSE06 on the channel's crystal in our DFT code (8 atoms): 8 s on 16 vCPUs (Intel Xeon).", "melt, quench and vibrations of the glass with PET-MAD, 6 runs (99 atoms): 643 to 735 s each on 4 vCPUs (Intel Xeon).", "r²SCAN relaxation of the glass in our DFT code, 6 runs (99 atoms): 232 to 720 s each on 16 vCPUs (Intel Xeon).", "levels of the glass in our DFT code, once with HSE06 and twice with dielectric-dependent PBE0, 6 runs (99 atoms): 301 to 683 s each on 16 vCPUs (Intel Xeon).", "melt and quench of the insulator on the channel with PET-MAD, 10 runs (277 atoms): 645 to 2,069 s each on 16 vCPUs (AMD EPYC, Intel Xeon).", "r²SCAN relaxation of the stack in our DFT code, 10 runs (373 atoms): 207 to 551 s each on 16 vCPUs (Intel Xeon)."]}